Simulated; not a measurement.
{"formula": "CuH10C10P2O2I", "space_group": "C2", "property": "Pockels effect", "method": {"name": "r²SCAN perturbation theory for χ⁽²⁾, the Raman tensors and the Born charges, and r²SCAN+rVV10 finite displacements for the vibrations at Γ, in a clamped cell at 0 K and at low optical frequency", "program": "The DFT code, with our own scripts for combining those by Veithen, Gonze and Ghosez's formula", "known_error": "In our tests on ten bulk crystals with gaps over 1.5 eV in r²SCAN, a main entry was typically 16% from the measured one and 0.6 to 1.3 times it, but three or four times off against films of AlN and GaN, and other entries were rougher."}, "notes": ["r is in Voigt's notation, with x along a, y along b and z normal to both. Symmetry gives the entries that aren't listed, and all change sign in the inverted crystal.", "Each largest value is over all polarisations of the light and directions of the field. The field's sense, which isn't given, is the one that makes r positive, and its parts' signs follow that.", "A field E changes the refractive index n by −n³rE/2.", "The electrons' and the ions' parts are given for the six largest entries only.", "The values leave out spin–orbit coupling.", "The remaining notes are on the crystal's structure and ground state.", "r²SCAN binds monovalent Cu in halides too weakly against divalent Cu and the metal, by 0.3 to 0.5 eV for each Cu atom in our tests against measurement. So it makes the real CuCl, CuBr and CuI unstable, and halides with less Cu too stable.", "r²SCAN+rVV10 puts Cu's and Ag's filled d levels too high, so such a compound's gap is typically 0.6 to 1.1 eV too narrow, and can close."], "values": {"largest_r_pm_per_V": 1.69, "largest_n3r_pm_per_V": 11.6, "largest_n3r_over_the_permittivity_along_the_field_pm_per_V": 2.88, "of_the_largest_r": {"light_polarised": "at θ = 23° from z and φ = 180° from x", "field": "along b", "electrons_part_pm_per_V": 1.12, "ions_part_pm_per_V": 0.57, "clamped_permittivity_along_the_field": 4.03, "vibrations_that_give_most": [{"frequency_cm-1": 123, "part_pm_per_V": 0.24, "kinetic_energy": "54% on I, 17% on C and 15% on P"}, {"frequency_cm-1": 83, "part_pm_per_V": 0.22, "kinetic_energy": "60% on C, 28% on O and 11% on H"}, {"frequency_cm-1": 140, "part_pm_per_V": -0.17, "kinetic_energy": "31% on O, 27% on P and 27% on C"}]}, "of_the_largest_n3r": {"light_polarised": "at θ = 41° from z and φ = 180° from x", "field": "along b", "refractive_index": 1.939, "r_pm_per_V": 1.59, "electrons_part_pm_per_V": 1.25, "ions_part_pm_per_V": 0.34, "vibrations_that_give_most": [{"frequency_cm-1": 140, "part_pm_per_V": -0.22, "kinetic_energy": "31% on O, 27% on P and 27% on C"}, {"frequency_cm-1": 83, "part_pm_per_V": 0.15, "kinetic_energy": "60% on C, 28% on O and 11% on H"}]}, "r_pm_per_V": {"r32": 1.52, "r61": 1.08, "r12": 0.82, "r22": -0.68, "r41": -0.55, "r63": -0.52, "r52": -0.38, "r43": 0.22}, "electrons_parts_pm_per_V": {"r32": 0.89, "r61": 1.18, "r12": 1.1, "r22": 0.23, "r41": -0.38, "r63": -0.35}, "ions_parts_pm_per_V": {"r32": 0.64, "r61": -0.1, "r12": -0.27, "r22": -0.91, "r41": -0.16, "r63": -0.17}, "refractive_indices_for_light_polarised": {"at θ = 24° from z and φ = 0° from x": 1.717, "along b": 1.907, "at θ = 66° from z and φ = 180° from x": 1.997}}, "structure": {"cell": {"a": 21.268, "b": 7.343, "c": 4.028, "beta": 91.37}, "sites": [["Cu", "2a", 0, 0.0002, 0], ["H", "4c", 0.0609, 0.4568, 0.1776], ["H", "4c", 0.12, 0.8647, 0.6324], ["H", "4c", 0.1587, 0.6186, 0.0729], ["H", "4c", 0.2458, 0.1655, 0.604], ["H", "4c", 0.2475, 0.4727, 0.809], ["C", "4c", 0.0986, 0.3865, 0.0533], ["C", "4c", 0.1538, 0.0985, 0.7557], ["C", "4c", 0.1542, 0.4774, 0.9945], ["C", "4c", 0.2045, 0.2165, 0.7267], ["C", "4c", 0.2049, 0.3948, 0.8417], ["P", "4c", 0.0849, 0.1631, 0.9502], ["O", "4c", 0.1604, 0.9279, 0.6308], ["I", "2b", 0, 0.7652, 0.5]], "relaxed_in": "r²SCAN+rVV10", "starting_structure": "a measured one from the Crystallography Open Database"}, "ground_state": {"method": "r²SCAN+rVV10", "program": "dft", "energy_above_hull_meV_per_atom": 258, "magnetic_order": "none"}, "notes_on_the_results": {"notes": ["The electrons' response keeps r²SCAN's own gap, which is about 2.3 eV on its k-mesh, though a mesh can miss the band edges. The cell is clamped, as above its acoustic resonances, so the part that a piezoelectric strain adds is left out.", "The ratio of n³r to the clamped permittivity along the field is largest for about the same light and field as n³r. That permittivity is 4.03.", "The groups that contain hydrogen are held in one orientation here. In a real crystal such groups often turn or are disordered, which can average their share of the effect away. Copper's filled 3d levels lie too high in r²SCAN, which often makes the gap far too narrow, so the electrons' response may be several times too large."]}, "run_times": {"this_property": ["r²SCAN DFPT Raman tensors and χ⁽²⁾ with their ground state (26 atoms, 54 k-points, 396-point k-mesh for the density and further k-points of its own for the field's response): 3.6 min on 16 vCPUs (AMD EPYC).", "r²SCAN+rVV10 finite-difference Γ-point phonons with their ground state (26 atoms, 48 k-points): 6.0 min on 16 vCPUs (AMD EPYC).", "r²SCAN DFPT permittivity and Born charges with their ground state (26 atoms, 48 k-points, further k-points of its own for the field's response): 47 s on 16 vCPUs (AMD EPYC).", "Together these used 2.8 vCPU-hours."]}}